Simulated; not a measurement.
{"material": "amorphous Ta₀.₇Al₀.₃O₂.₂ on GaN", "family": "amorphous insulators on GaN and silicon carbide", "design": {"channel": "GaN", "host": "Ta", "guest": "Al", "share": 0.3, "nitrogen": 0}, "what": "one periodic stack of amorphous Ta₀.₇Al₀.₃O₂.₂ and GaN(0001), with two interfaces", "formula": "Al10Ga120Ta24H18N120O84", "method": "Quenched from the melt with the learned potential PET-MAD, and partly relaxed in r²SCAN with the channel's inner planes held. The barriers use this stack's line-up, HSE06 edges for the channel, and dielectric-dependent PBE0 edges for the vibrating glass. The channel is two mirrored halves, whose backs are capped with hydrogen and face each other across a gap.", "check_against_measurements": {"summary": "Barriers for holes were compared with 18 photoemission values from three groups, mostly of simple oxides on GaN. A change of insulator within one group's values was 0.63 eV off, against 1.03 eV for predicting no change, but among the metal oxides alone it was hardly better than predicting no change. Barriers for electrons failed the same check (1.6 eV off, no better than no change), and oxynitrides, the interface's own dipole and the other properties are unchecked.", "properties": {"barrier for holes": {"bar": "missed, with an error in a change of 0.63 eV, where 0.5 was allowed and predicting no change gives 1.03", "least_change_taken_as_resolved": "0.65 eV"}}, "failed": {"barrier for electrons": "an error in a change of 1.63 eV, against a bar of 0.50 and 1.60 for predicting no change"}}, "known_limit": "Against 12 measured cases on GaN and SiC, ten of this method's conduction edges were within about 0.8 eV, as often high as low. MgO's was about 3 eV too low, and that of an oxide of Al and Ti 1.5 eV too high. So a change in the barrier for electrons between insulators was no better than predicting none.", "caveats": ["By our own rule, a cell is partly crystallised if its cations' strongest Bragg peak is over half a perfect crystal's. Glassy ones have 0.15 to 0.4 of it, and some lie between.", "The hybrid's gaps of these glasses can miss those of real films by about 2 eV either way. Silica's is 9.9 eV against a measured 8.9 (Afanas'ev and Stesmans, 2000), and MgO's barriers on GaN are 2.3 eV for holes and 0.1 for electrons, against a measured 1.2 and 2.8 (Supardan and colleagues, 2019)."], "against_photoemission": "This very pair wasn't compared. In the check's Ta₂O₅ on GaN, the insulator's conduction edge over the channel's valence edge is 0.78 eV above one group's measured value, and the barrier for holes is 0.44 eV above one group's measured value. This design may miss by another amount.", "quench_ps": 13.8, "partly_crystallised": false, "strongest_bragg_peak_of_the_cations": 0.254, "barriers_ev": {"electrons": 1.729, "holes": 1.201}, "r2scan_gap_at_one_k_point_ev": 2.211, "largest_force_left_ev_angstrom": 0.093, "structure_from_learned_potential": {"lattice_angstrom": [[9.567, 5.524, 0.0], [-9.567, 5.524, 0.0], [0.0, 0.0, 46.393]], "sites_fractional": [["Ga", 0.0038, 0.4985, 0.6024], ["Ga", 0.169, 0.838, 0.6038], ["Ga", 0.9994, 0.9977, 0.6057], ["Ga", 0.174, 0.3483, 0.6061], ["Ga", 0.3258, 0.6551, 0.6103], ["Ga", 0.3432, 0.1712, 0.6075], ["Ga", 0.5036, 0.4985, 0.6023], ["Ga", 0.6646, 0.833, 0.6035], ["Ga", 0.5002, 0.9967, 0.6032], ["Ga", 0.6727, 0.3328, 0.6032], ["Ga", 0.833, 0.6621, 0.605], ["Ga", 0.841, 0.1642, 0.6027], ["N", 0.1701, 0.6695, 0.5922], ["N", 0.3355, 0.0052, 0.5904], ["N", 0.1717, 0.1718, 0.5947], ["N", 0.3425, 0.5038, 0.5895], ["N", 0.4921, 0.826, 0.5916], ["N", 0.5061, 0.3325, 0.5903], ["N", 0.6708, 0.6661, 0.5901], ["N", 0.8351, 0.9965, 0.5899], ["N", 0.6713, 0.1646, 0.5908], ["N", 0.8359, 0.5, 0.59], ["N", 0.9985, 0.8309, 0.5916], ["N", 0.0046, 0.333, 0.5892], ["Ga", 0.1689, 0.6676, 0.5495], ["Ga", 0.3337, 0.0016, 0.5488], ["Ga", 0.168, 0.1683, 0.5505], ["Ga", 0.3342, 0.5013, 0.5486], ["Ga", 0.4977, 0.8308, 0.5495], ["Ga", 0.5001, 0.3328, 0.5486], ["Ga", 0.6672, 0.6665, 0.5486], ["Ga", 0.8336, 0.9992, 0.5484], ["Ga", 0.6673, 0.1663, 0.5487], ["Ga", 0.8334, 0.5004, 0.5484], ["Ga", 0.9993, 0.8328, 0.5492], ["Ga", 0.0012, 0.3333, 0.5481], ["N", 0.0, 0.5, 0.535], ["N", 0.1667, 0.8333, 0.535], ["N", 0.0, 0.0, 0.535], ["N", 0.1667, 0.3333, 0.535], ["N", 0.3333, 0.6667, 0.535], ["N", 0.3333, 0.1667, 0.535], ["N", 0.5, 0.5, 0.535], ["N", 0.6667, 0.8333, 0.535], ["N", 0.5, 0.0, 0.535], ["N", 0.6667, 0.3333, 0.535], ["N", 0.8333, 0.6667, 0.535], ["N", 0.8333, 0.1667, 0.535], ["Ga", 0.0, 0.5, 0.4928], ["Ga", 0.1667, 0.8333, 0.4928], ["Ga", 0.0, 0.0, 0.4928], ["Ga", 0.1667, 0.3333, 0.4928], ["Ga", 0.3333, 0.6667, 0.4928], ["Ga", 0.3333, 0.1667, 0.4928], ["Ga", 0.5, 0.5, 0.4928], ["Ga", 0.6667, 0.8333, 0.4928], ["Ga", 0.5, 0.0, 0.4928], ["Ga", 0.6667, 0.3333, 0.4928], ["Ga", 0.8333, 0.6667, 0.4928], ["Ga", 0.8333, 0.1667, 0.4928], ["N", 0.1667, 0.6667, 0.479], ["N", 0.3333, 1.0, 0.479], ["N", 0.1667, 0.1667, 0.479], ["N", 0.3333, 0.5, 0.479], ["N", 0.5, 0.8333, 0.479], ["N", 0.5, 0.3333, 0.479], ["N", 0.6667, 0.6667, 0.479], ["N", 0.8333, 1.0, 0.479], ["N", 0.6667, 0.1667, 0.479], ["N", 0.8333, 0.5, 0.479], ["N", 0.0, 0.8333, 0.479], ["N", 1.0, 0.3333, 0.479], ["Ga", 0.1667, 0.6667, 0.4368], ["Ga", 0.3333, 1.0, 0.4368], ["Ga", 0.1667, 0.1667, 0.4368], ["Ga", 0.3333, 0.5, 0.4368], ["Ga", 0.5, 0.8333, 0.4368], ["Ga", 0.5, 0.3333, 0.4368], ["Ga", 0.6667, 0.6667, 0.4368], ["Ga", 0.8333, 1.0, 0.4368], ["Ga", 0.6667, 0.1667, 0.4368], ["Ga", 0.8333, 0.5, 0.4368], ["Ga", 0.0, 0.8333, 0.4368], ["Ga", 1.0, 0.3333, 0.4368], ["N", 0.0, 0.5, 0.423], ["N", 0.1667, 0.8333, 0.423], ["N", 0.0, 0.0, 0.423], ["N", 0.1667, 0.3333, 0.423], ["N", 0.3333, 0.6667, 0.423], ["N", 0.3333, 0.1667, 0.423], ["N", 0.5, 0.5, 0.423], ["N", 0.6667, 0.8333, 0.423], ["N", 0.5, 0.0, 0.423], ["N", 0.6667, 0.3333, 0.423], ["N", 0.8333, 0.6667, 0.423], ["N", 0.8333, 0.1667, 0.423], ["Ga", 0.0, 0.5, 0.3809], ["Ga", 0.1667, 0.8333, 0.3809], ["Ga", 0.0, 0.0, 0.3809], ["Ga", 0.1667, 0.3333, 0.3809], ["Ga", 0.3333, 0.6667, 0.3809], ["Ga", 0.3333, 0.1667, 0.3809], ["Ga", 0.5, 0.5, 0.3809], ["Ga", 0.6667, 0.8333, 0.3809], ["Ga", 0.5, 0.0, 0.3809], ["Ga", 0.6667, 0.3333, 0.3809], ["Ga", 0.8333, 0.6667, 0.3809], ["Ga", 0.8333, 0.1667, 0.3809], ["N", 0.1667, 0.6667, 0.3671], ["N", 0.3333, 1.0, 0.3671], ["N", 0.1667, 0.1667, 0.3671], ["N", 0.3333, 0.5, 0.3671], ["N", 0.5, 0.8333, 0.3671], ["N", 0.5, 0.3333, 0.3671], ["N", 0.6667, 0.6667, 0.3671], ["N", 0.8333, 1.0, 0.3671], ["N", 0.6667, 0.1667, 0.3671], ["N", 0.8333, 0.5, 0.3671], ["N", 0.0, 0.8333, 0.3671], ["N", 1.0, 0.3333, 0.3671], ["H", 0.3333, 1.0, 0.3451], ["H", 0.1667, 0.1667, 0.3451], ["H", 0.3333, 0.5, 0.3451], ["H", 0.5, 0.8333, 0.3451], ["H", 0.6667, 0.6667, 0.3451], ["H", 0.6667, 0.1667, 0.3451], ["H", 0.8333, 0.5, 0.3451], ["H", 0.0, 0.8333, 0.3451], ["H", 1.0, 0.3333, 0.3451], ["Ga", 0.9993, 0.5039, 0.0013], ["Ga", 0.1652, 0.8401, 0.9991], ["Ga", 0.9987, 0.003, 0.9986], ["Ga", 0.1664, 0.337, 0.001], ["Ga", 0.3355, 0.6763, 1.0], ["Ga", 0.3363, 0.17, 0.0016], ["Ga", 0.5029, 0.5012, 0.0011], ["Ga", 0.6666, 0.8359, 0.0016], ["Ga", 0.5042, 0.0054, 0.0002], ["Ga", 0.6679, 0.3351, 0.001], ["Ga", 0.8342, 0.6741, 0.9999], ["Ga", 0.8313, 0.1671, 0.0037], ["N", 0.1668, 0.6731, 0.0133], ["N", 0.335, 0.0014, 0.0134], ["N", 0.1662, 0.1683, 0.0132], ["N", 0.3348, 0.5055, 0.0123], ["N", 0.502, 0.8386, 0.0149], ["N", 0.5024, 0.3367, 0.0153], ["N", 0.6667, 0.6689, 0.0145], ["N", 0.8345, 0.0001, 0.0147], ["N", 0.6666, 0.1701, 0.0155], ["N", 0.8324, 0.506, 0.0135], ["N", 0.9992, 0.8387, 0.014], ["N", 0.0004, 0.3375, 0.0148], ["Ga", 0.167, 0.6682, 0.0557], ["Ga", 0.3337, 0.9996, 0.0557], ["Ga", 0.1661, 0.1661, 0.0557], ["Ga", 0.334, 0.5012, 0.0556], ["Ga", 0.5005, 0.8343, 0.0563], ["Ga", 0.5007, 0.3339, 0.0566], ["Ga", 0.6671, 0.6669, 0.0562], ["Ga", 0.8339, 0.9992, 0.0564], ["Ga", 0.6659, 0.1668, 0.0568], ["Ga", 0.8328, 0.501, 0.0558], ["Ga", 0.9999, 0.8341, 0.0558], ["Ga", 0.0003, 0.3343, 0.0566], ["N", 0.0, 0.5, 0.0698], ["N", 0.1667, 0.8333, 0.0698], ["N", 0.0, 0.0, 0.0698], ["N", 0.1667, 0.3333, 0.0698], ["N", 0.3333, 0.6667, 0.0698], ["N", 0.3333, 0.1667, 0.0698], ["N", 0.5, 0.5, 0.0698], ["N", 0.6667, 0.8333, 0.0698], ["N", 0.5, 0.0, 0.0698], ["N", 0.6667, 0.3333, 0.0698], ["N", 0.8333, 0.6667, 0.0698], ["N", 0.8333, 0.1667, 0.0698], ["Ga", 0.0, 0.5, 0.112], ["Ga", 0.1667, 0.8333, 0.112], ["Ga", 0.0, 0.0, 0.112], ["Ga", 0.1667, 0.3333, 0.112], ["Ga", 0.3333, 0.6667, 0.112], ["Ga", 0.3333, 0.1667, 0.112], ["Ga", 0.5, 0.5, 0.112], ["Ga", 0.6667, 0.8333, 0.112], ["Ga", 0.5, 0.0, 0.112], ["Ga", 0.6667, 0.3333, 0.112], ["Ga", 0.8333, 0.6667, 0.112], ["Ga", 0.8333, 0.1667, 0.112], ["N", 0.1667, 0.6667, 0.1258], ["N", 0.3333, 1.0, 0.1258], ["N", 0.1667, 0.1667, 0.1258], ["N", 0.3333, 0.5, 0.1258], ["N", 0.5, 0.8333, 0.1258], ["N", 0.5, 0.3333, 0.1258], ["N", 0.6667, 0.6667, 0.1258], ["N", 0.8333, 1.0, 0.1258], ["N", 0.6667, 0.1667, 0.1258], ["N", 0.8333, 0.5, 0.1258], ["N", 0.0, 0.8333, 0.1258], ["N", 1.0, 0.3333, 0.1258], ["Ga", 0.1667, 0.6667, 0.1679], ["Ga", 0.3333, 1.0, 0.1679], ["Ga", 0.1667, 0.1667, 0.1679], ["Ga", 0.3333, 0.5, 0.1679], ["Ga", 0.5, 0.8333, 0.1679], ["Ga", 0.5, 0.3333, 0.1679], ["Ga", 0.6667, 0.6667, 0.1679], ["Ga", 0.8333, 1.0, 0.1679], ["Ga", 0.6667, 0.1667, 0.1679], ["Ga", 0.8333, 0.5, 0.1679], ["Ga", 0.0, 0.8333, 0.1679], ["Ga", 1.0, 0.3333, 0.1679], ["N", 0.0, 0.5, 0.1817], ["N", 0.1667, 0.8333, 0.1817], ["N", 0.0, 0.0, 0.1817], ["N", 0.1667, 0.3333, 0.1817], ["N", 0.3333, 0.6667, 0.1817], ["N", 0.3333, 0.1667, 0.1817], ["N", 0.5, 0.5, 0.1817], ["N", 0.6667, 0.8333, 0.1817], ["N", 0.5, 0.0, 0.1817], ["N", 0.6667, 0.3333, 0.1817], ["N", 0.8333, 0.6667, 0.1817], ["N", 0.8333, 0.1667, 0.1817], ["Ga", 0.0, 0.5, 0.2239], ["Ga", 0.1667, 0.8333, 0.2239], ["Ga", 0.0, 0.0, 0.2239], ["Ga", 0.1667, 0.3333, 0.2239], ["Ga", 0.3333, 0.6667, 0.2239], ["Ga", 0.3333, 0.1667, 0.2239], ["Ga", 0.5, 0.5, 0.2239], ["Ga", 0.6667, 0.8333, 0.2239], ["Ga", 0.5, 0.0, 0.2239], ["Ga", 0.6667, 0.3333, 0.2239], ["Ga", 0.8333, 0.6667, 0.2239], ["Ga", 0.8333, 0.1667, 0.2239], ["N", 0.1667, 0.6667, 0.2377], ["N", 0.3333, 1.0, 0.2377], ["N", 0.1667, 0.1667, 0.2377], ["N", 0.3333, 0.5, 0.2377], ["N", 0.5, 0.8333, 0.2377], ["N", 0.5, 0.3333, 0.2377], ["N", 0.6667, 0.6667, 0.2377], ["N", 0.8333, 1.0, 0.2377], ["N", 0.6667, 0.1667, 0.2377], ["N", 0.8333, 0.5, 0.2377], ["N", 0.0, 0.8333, 0.2377], ["N", 1.0, 0.3333, 0.2377], ["H", 0.3333, 1.0, 0.2597], ["H", 0.1667, 0.1667, 0.2597], ["H", 0.3333, 0.5, 0.2597], ["H", 0.5, 0.8333, 0.2597], ["H", 0.6667, 0.6667, 0.2597], ["H", 0.6667, 0.1667, 0.2597], ["H", 0.8333, 0.5, 0.2597], ["H", 0.0, 0.8333, 0.2597], ["H", 1.0, 0.3333, 0.2597], ["O", 0.4037, 0.3202, 0.8569], ["Al", 0.7426, 0.4816, 0.6688], ["Ta", 0.9986, 0.0962, 0.6747], ["Al", 0.7366, 0.7814, 0.8727], ["O", 0.5403, 0.6666, 0.7411], ["O", 0.6499, 0.8103, 0.6415], ["O", 0.8927, 0.6012, 0.7994], ["O", 0.1316, 0.2826, 0.7433], ["O", 0.2026, 0.7829, 0.6997], ["O", 0.1584, 0.6769, 0.8024], ["Ta", 0.1397, 0.659, 0.7317], ["Ta", 0.4994, 0.8406, 0.9363], ["Ta", 0.0085, 0.6339, 0.8321], ["O", 0.5398, 0.4977, 0.9615], ["O", 0.1843, 0.8805, 0.6428], ["O", 0.9843, 0.0179, 0.957], ["O", 0.8335, 0.1992, 0.735], ["O", 0.1431, 0.5236, 0.703], ["O", 0.1908, 0.2455, 0.6615], ["Al", 0.2031, 0.1733, 0.7339], ["O", 0.2343, 0.3811, 0.8698], ["O", 0.2953, 0.7071, 0.7525], ["O", 0.4096, 0.5019, 0.8139], ["O", 0.6855, 0.1695, 0.683], ["O", 0.1164, 0.9954, 0.9053], ["Ta", 0.9874, 0.5203, 0.9228], ["O", 0.3651, 0.5044, 0.6852], ["O", 0.6991, 0.6703, 0.7919], ["O", 0.5941, 0.9153, 0.7225], ["O", 0.0623, 0.1827, 0.9041], ["O", 0.2074, 0.4797, 0.6356], ["Al", 0.732, 0.4967, 0.8804], ["O", 0.4879, 0.0094, 0.6422], ["O", 0.14, 0.322, 0.9612], ["O", 0.8722, 0.8681, 0.8486], ["O", 0.979, 0.8852, 0.7909], ["O", 0.8781, 0.6169, 0.8603], ["O", 0.8351, 0.7159, 0.96], ["Ta", 0.3794, 0.3512, 0.673], ["O", 0.5083, 0.4998, 0.6429], ["O", 0.0202, 0.7047, 0.9172], ["O", 0.6383, 0.86, 0.8643], ["O", 0.255, 0.1178, 0.7628], ["O", 0.1458, 0.5293, 0.9075], ["O", 0.3527, 0.2928, 0.9122], ["O", 0.817, 0.9992, 0.6951], ["Ta", 0.6877, 0.8101, 0.7193], ["Al", 0.7167, 0.0775, 0.71], ["O", 0.1272, 0.1233, 0.8433], ["O", 0.3671, 0.638, 0.8634], ["Al", 0.65, 0.6682, 0.6545], ["O", 0.3817, 0.8499, 0.8323], ["O", 0.9795, 0.9766, 0.6453], ["O", 0.9902, 0.2766, 0.688], ["O", 0.8141, 0.4338, 0.905], ["O", 0.0173, 0.4812, 0.7512], ["O", 0.8215, 0.1457, 0.9645], ["Ta", 0.8671, 0.3196, 0.6649], ["O", 0.0309, 0.7339, 0.747], ["Ta", 0.6981, 0.1806, 0.9342], ["O", 0.3861, 0.9619, 0.7762], ["Ta", 0.4271, 0.5027, 0.8529], ["Ta", 0.0321, 0.9412, 0.8285], ["O", 0.6207, 0.6001, 0.8645], ["Ta", 0.0158, 0.3403, 0.729], ["O", 0.7846, 0.6237, 0.6452], ["O", 0.4106, 0.2176, 0.6462], ["O", 0.6353, 0.5031, 0.9137], ["O", 0.396, 0.8413, 0.9035], ["O", 0.5341, 0.7012, 0.9166], ["O", 0.4624, 0.424, 0.7628], ["Ta", 0.3428, 0.7954, 0.7922], ["Ta", 0.5591, 0.3889, 0.734], ["O", 0.9925, 0.5118, 0.9624], ["Ta", 0.499, 0.3171, 0.936], ["Al", 0.5357, 0.1649, 0.6632], ["Ta", 0.9955, 0.1906, 0.9398], ["O", 0.3595, 0.2843, 0.7128], ["O", 0.5536, 0.2021, 0.915], ["Ta", 0.0163, 0.8624, 0.9321], ["O", 0.6881, 0.3242, 0.6448], ["O", 0.1117, 0.8345, 0.8393], ["Al", 0.2503, 0.5531, 0.6707], ["O", 0.8812, 0.1761, 0.6417], ["O", 0.5411, 0.0135, 0.9605], ["O", 0.3318, 0.724, 0.6544], ["O", 0.3198, 0.086, 0.8723], ["O", 0.0856, 0.0687, 0.7058], ["O", 0.4066, 0.0527, 0.6887], ["O", 0.5582, 0.0688, 0.8615], ["Ta", 0.8722, 0.7067, 0.768], ["O", 0.6644, 0.014, 0.9168], ["O", 0.7355, 0.542, 0.7445], ["Ta", 0.3138, 0.8851, 0.6681], ["Ta", 0.6635, 0.6663, 0.9366], ["O", 0.9653, 0.4715, 0.6408], ["Ta", 0.4817, 0.8754, 0.866], ["Ta", 0.5232, 0.6085, 0.7801], ["O", 0.8108, 0.7893, 0.9085], ["Ta", 0.2219, 0.1858, 0.8812], ["O", 0.3744, 0.2013, 0.9634], ["O", 0.8277, 0.8308, 0.7444], ["O", 0.5472, 0.2343, 0.75], ["O", 0.5854, 0.4028, 0.6896], ["O", 0.4902, 0.753, 0.7925], ["O", 0.6665, 0.3107, 0.9614], ["Al", 0.1875, 0.5123, 0.8725], ["O", 0.6415, 0.8062, 0.962], ["O", 0.1392, 0.8822, 0.9617], ["O", 0.65, 0.3548, 0.8574], ["O", 0.0635, 0.518, 0.8506], ["Al", 0.4055, 0.1276, 0.7747], ["O", 0.4576, 0.1791, 0.811], ["O", 0.6805, 0.6889, 0.691], ["Ta", 0.4885, 0.1909, 0.8499], ["O", 0.3563, 0.7275, 0.9616], ["O", 0.8983, 0.2856, 0.9229], ["O", 0.8547, 0.4511, 0.6905]]}, "structure_after_r2scan": {"lattice_angstrom": [[9.567, 5.524, 0.0], [-9.567, 5.524, 0.0], [0.0, 0.0, 46.393]], "sites_fractional": [["Ga", 0.007, 0.5012, 0.6018], ["Ga", 0.1709, 0.8352, 0.6034], ["Ga", 0.0002, 0.9968, 0.6046], ["Ga", 0.1738, 0.3343, 0.6084], ["Ga", 0.3277, 0.6576, 0.6057], ["Ga", 0.3418, 0.1689, 0.6067], ["Ga", 0.5019, 0.4986, 0.6024], ["Ga", 0.6644, 0.8347, 0.6029], ["Ga", 0.4987, 0.9982, 0.605], ["Ga", 0.6728, 0.3338, 0.6034], ["Ga", 0.8311, 0.6623, 0.6048], ["Ga", 0.8406, 0.1656, 0.6035], ["N", 0.1687, 0.6687, 0.5897], ["N", 0.3365, 0.0047, 0.5903], ["N", 0.1713, 0.1655, 0.5928], ["N", 0.3345, 0.4944, 0.5904], ["N", 0.4929, 0.8295, 0.5912], ["N", 0.506, 0.3334, 0.5906], ["N", 0.6682, 0.666, 0.59], ["N", 0.8354, 0.9988, 0.59], ["N", 0.6713, 0.1652, 0.5914], ["N", 0.836, 0.5004, 0.5902], ["N", 0.9983, 0.8293, 0.5917], ["N", 0.0093, 0.3327, 0.5909], ["Ga", 0.1676, 0.6675, 0.5484], ["Ga", 0.3341, 0.0016, 0.5489], ["Ga", 0.1681, 0.1674, 0.5501], ["Ga", 0.3324, 0.4987, 0.5489], ["Ga", 0.4979, 0.8325, 0.5492], ["Ga", 0.5002, 0.3328, 0.5487], ["Ga", 0.667, 0.6665, 0.5484], ["Ga", 0.8338, 0.9999, 0.5484], ["Ga", 0.667, 0.166, 0.549], ["Ga", 0.8334, 0.5005, 0.5484], ["Ga", 0.9995, 0.8327, 0.5492], ["Ga", 0.0024, 0.333, 0.5489], ["N", 0.0, 0.5, 0.535], ["N", 0.1667, 0.8333, 0.535], ["N", 0.0, 0.0, 0.535], ["N", 0.1667, 0.3333, 0.535], ["N", 0.3333, 0.6667, 0.535], ["N", 0.3333, 0.1667, 0.535], ["N", 0.5, 0.5, 0.535], ["N", 0.6667, 0.8333, 0.535], ["N", 0.5, 0.0, 0.535], ["N", 0.6667, 0.3333, 0.535], ["N", 0.8333, 0.6667, 0.535], ["N", 0.8333, 0.1667, 0.535], ["Ga", 0.0, 0.5, 0.4928], ["Ga", 0.1667, 0.8333, 0.4928], ["Ga", 0.0, 0.0, 0.4928], ["Ga", 0.1667, 0.3333, 0.4928], ["Ga", 0.3333, 0.6667, 0.4928], ["Ga", 0.3333, 0.1667, 0.4928], ["Ga", 0.5, 0.5, 0.4928], ["Ga", 0.6667, 0.8333, 0.4928], ["Ga", 0.5, 0.0, 0.4928], ["Ga", 0.6667, 0.3333, 0.4928], ["Ga", 0.8333, 0.6667, 0.4928], ["Ga", 0.8333, 0.1667, 0.4928], ["N", 0.1667, 0.6667, 0.479], ["N", 0.3333, 1.0, 0.479], ["N", 0.1667, 0.1667, 0.479], ["N", 0.3333, 0.5, 0.479], ["N", 0.5, 0.8333, 0.479], ["N", 0.5, 0.3333, 0.479], ["N", 0.6667, 0.6667, 0.479], ["N", 0.8333, 1.0, 0.479], ["N", 0.6667, 0.1667, 0.479], ["N", 0.8333, 0.5, 0.479], ["N", 0.0, 0.8333, 0.479], ["N", 1.0, 0.3333, 0.479], ["Ga", 0.1667, 0.6667, 0.4368], ["Ga", 0.3333, 1.0, 0.4368], ["Ga", 0.1667, 0.1667, 0.4368], ["Ga", 0.3333, 0.5, 0.4368], ["Ga", 0.5, 0.8333, 0.4368], ["Ga", 0.5, 0.3333, 0.4368], ["Ga", 0.6667, 0.6667, 0.4368], ["Ga", 0.8333, 1.0, 0.4368], ["Ga", 0.6667, 0.1667, 0.4368], ["Ga", 0.8333, 0.5, 0.4368], ["Ga", 0.0, 0.8333, 0.4368], ["Ga", 1.0, 0.3333, 0.4368], ["N", 0.0, 0.5, 0.423], ["N", 0.1667, 0.8333, 0.423], ["N", 0.0, 0.0, 0.423], ["N", 0.1667, 0.3333, 0.423], ["N", 0.3333, 0.6667, 0.423], ["N", 0.3333, 0.1667, 0.423], ["N", 0.5, 0.5, 0.423], ["N", 0.6667, 0.8333, 0.423], ["N", 0.5, 0.0, 0.423], ["N", 0.6667, 0.3333, 0.423], ["N", 0.8333, 0.6667, 0.423], ["N", 0.8333, 0.1667, 0.423], ["Ga", 0.0, 0.5, 0.3809], ["Ga", 0.1667, 0.8333, 0.3809], ["Ga", 0.0, 0.0, 0.3809], ["Ga", 0.1667, 0.3333, 0.3809], ["Ga", 0.3333, 0.6667, 0.3809], ["Ga", 0.3333, 0.1667, 0.3809], ["Ga", 0.5, 0.5, 0.3809], ["Ga", 0.6667, 0.8333, 0.3809], ["Ga", 0.5, 0.0, 0.3809], ["Ga", 0.6667, 0.3333, 0.3809], ["Ga", 0.8333, 0.6667, 0.3809], ["Ga", 0.8333, 0.1667, 0.3809], ["N", 0.1667, 0.6667, 0.3671], ["N", 0.3333, 1.0, 0.3671], ["N", 0.1667, 0.1667, 0.3671], ["N", 0.3333, 0.5, 0.3671], ["N", 0.5, 0.8333, 0.3671], ["N", 0.5, 0.3333, 0.3671], ["N", 0.6667, 0.6667, 0.3671], ["N", 0.8333, 1.0, 0.3671], ["N", 0.6667, 0.1667, 0.3671], ["N", 0.8333, 0.5, 0.3671], ["N", 0.0, 0.8333, 0.3671], ["N", 1.0, 0.3333, 0.3671], ["H", 0.3333, 1.0, 0.3451], ["H", 0.1667, 0.1667, 0.3451], ["H", 0.3333, 0.5, 0.3451], ["H", 0.5, 0.8333, 0.3451], ["H", 0.6667, 0.6667, 0.3451], ["H", 0.6667, 0.1667, 0.3451], ["H", 0.8333, 0.5, 0.3451], ["H", 0.0, 0.8333, 0.3451], ["H", 1.0, 0.3333, 0.3451], ["Ga", 0.9968, 0.5013, 0.0003], ["Ga", 0.1624, 0.8378, 0.9989], ["Ga", 0.9959, 0.0004, 0.9985], ["Ga", 0.163, 0.334, 0.0004], ["Ga", 0.3319, 0.6732, 0.9996], ["Ga", 0.3336, 0.1672, 0.0018], ["Ga", 0.5001, 0.4983, 0.0014], ["Ga", 0.6632, 0.8329, 0.0012], ["Ga", 0.5009, 0.0019, 0.0], ["Ga", 0.6651, 0.3324, 0.0007], ["Ga", 0.8317, 0.6716, 1.0], ["Ga", 0.8286, 0.1646, 0.0035], ["N", 0.1638, 0.6706, 0.013], ["N", 0.3325, 0.9985, 0.0135], ["N", 0.1637, 0.1663, 0.0131], ["N", 0.3317, 0.5025, 0.0122], ["N", 0.4989, 0.8356, 0.0147], ["N", 0.5005, 0.3342, 0.0154], ["N", 0.6643, 0.6667, 0.0146], ["N", 0.8316, 0.9974, 0.0145], ["N", 0.6637, 0.1671, 0.0153], ["N", 0.8303, 0.5034, 0.0133], ["N", 0.9967, 0.8367, 0.014], ["N", 0.9977, 0.3352, 0.0145], ["Ga", 0.1664, 0.6678, 0.0554], ["Ga", 0.3333, 0.9991, 0.0557], ["Ga", 0.1656, 0.166, 0.0556], ["Ga", 0.3333, 0.5007, 0.0555], ["Ga", 0.5001, 0.834, 0.0562], ["Ga", 0.5006, 0.3336, 0.0566], ["Ga", 0.6669, 0.6668, 0.0562], ["Ga", 0.8335, 0.9988, 0.0563], ["Ga", 0.6655, 0.1665, 0.0567], ["Ga", 0.8327, 0.5007, 0.0556], ["Ga", 0.9996, 0.834, 0.0558], ["Ga", 1.0, 0.3341, 0.0563], ["N", 0.0, 0.5, 0.0698], ["N", 0.1667, 0.8333, 0.0698], ["N", 0.0, 0.0, 0.0698], ["N", 0.1667, 0.3333, 0.0698], ["N", 0.3333, 0.6667, 0.0698], ["N", 0.3333, 0.1667, 0.0698], ["N", 0.5, 0.5, 0.0698], ["N", 0.6667, 0.8333, 0.0698], ["N", 0.5, 0.0, 0.0698], ["N", 0.6667, 0.3333, 0.0698], ["N", 0.8333, 0.6667, 0.0698], ["N", 0.8333, 0.1667, 0.0698], ["Ga", 0.0, 0.5, 0.112], ["Ga", 0.1667, 0.8333, 0.112], ["Ga", 0.0, 0.0, 0.112], ["Ga", 0.1667, 0.3333, 0.112], ["Ga", 0.3333, 0.6667, 0.112], ["Ga", 0.3333, 0.1667, 0.112], ["Ga", 0.5, 0.5, 0.112], ["Ga", 0.6667, 0.8333, 0.112], ["Ga", 0.5, 0.0, 0.112], ["Ga", 0.6667, 0.3333, 0.112], ["Ga", 0.8333, 0.6667, 0.112], ["Ga", 0.8333, 0.1667, 0.112], ["N", 0.1667, 0.6667, 0.1258], ["N", 0.3333, 1.0, 0.1258], ["N", 0.1667, 0.1667, 0.1258], ["N", 0.3333, 0.5, 0.1258], ["N", 0.5, 0.8333, 0.1258], ["N", 0.5, 0.3333, 0.1258], ["N", 0.6667, 0.6667, 0.1258], ["N", 0.8333, 1.0, 0.1258], ["N", 0.6667, 0.1667, 0.1258], ["N", 0.8333, 0.5, 0.1258], ["N", 0.0, 0.8333, 0.1258], ["N", 1.0, 0.3333, 0.1258], ["Ga", 0.1667, 0.6667, 0.1679], ["Ga", 0.3333, 1.0, 0.1679], ["Ga", 0.1667, 0.1667, 0.1679], ["Ga", 0.3333, 0.5, 0.1679], ["Ga", 0.5, 0.8333, 0.1679], ["Ga", 0.5, 0.3333, 0.1679], ["Ga", 0.6667, 0.6667, 0.1679], ["Ga", 0.8333, 1.0, 0.1679], ["Ga", 0.6667, 0.1667, 0.1679], ["Ga", 0.8333, 0.5, 0.1679], ["Ga", 0.0, 0.8333, 0.1679], ["Ga", 1.0, 0.3333, 0.1679], ["N", 0.0, 0.5, 0.1817], ["N", 0.1667, 0.8333, 0.1817], ["N", 0.0, 0.0, 0.1817], ["N", 0.1667, 0.3333, 0.1817], ["N", 0.3333, 0.6667, 0.1817], ["N", 0.3333, 0.1667, 0.1817], ["N", 0.5, 0.5, 0.1817], ["N", 0.6667, 0.8333, 0.1817], ["N", 0.5, 0.0, 0.1817], ["N", 0.6667, 0.3333, 0.1817], ["N", 0.8333, 0.6667, 0.1817], ["N", 0.8333, 0.1667, 0.1817], ["Ga", 0.0, 0.5, 0.2239], ["Ga", 0.1667, 0.8333, 0.2239], ["Ga", 0.0, 0.0, 0.2239], ["Ga", 0.1667, 0.3333, 0.2239], ["Ga", 0.3333, 0.6667, 0.2239], ["Ga", 0.3333, 0.1667, 0.2239], ["Ga", 0.5, 0.5, 0.2239], ["Ga", 0.6667, 0.8333, 0.2239], ["Ga", 0.5, 0.0, 0.2239], ["Ga", 0.6667, 0.3333, 0.2239], ["Ga", 0.8333, 0.6667, 0.2239], ["Ga", 0.8333, 0.1667, 0.2239], ["N", 0.1667, 0.6667, 0.2377], ["N", 0.3333, 1.0, 0.2377], ["N", 0.1667, 0.1667, 0.2377], ["N", 0.3333, 0.5, 0.2377], ["N", 0.5, 0.8333, 0.2377], ["N", 0.5, 0.3333, 0.2377], ["N", 0.6667, 0.6667, 0.2377], ["N", 0.8333, 1.0, 0.2377], ["N", 0.6667, 0.1667, 0.2377], ["N", 0.8333, 0.5, 0.2377], ["N", 0.0, 0.8333, 0.2377], ["N", 1.0, 0.3333, 0.2377], ["H", 0.3333, 1.0, 0.2597], ["H", 0.1667, 0.1667, 0.2597], ["H", 0.3333, 0.5, 0.2597], ["H", 0.5, 0.8333, 0.2597], ["H", 0.6667, 0.6667, 0.2597], ["H", 0.6667, 0.1667, 0.2597], ["H", 0.8333, 0.5, 0.2597], ["H", 0.0, 0.8333, 0.2597], ["H", 1.0, 0.3333, 0.2597], ["O", 0.3992, 0.3163, 0.861], ["Al", 0.7376, 0.4898, 0.6687], ["Ta", 0.9778, 0.106, 0.672], ["Al", 0.7258, 0.7777, 0.8738], ["O", 0.5218, 0.6704, 0.7408], ["O", 0.6487, 0.8171, 0.6409], ["O", 0.8625, 0.5929, 0.7997], ["O", 0.1412, 0.2947, 0.7442], ["O", 0.1554, 0.8009, 0.6984], ["O", 0.1334, 0.7195, 0.7972], ["Ta", 0.1148, 0.675, 0.7294], ["Ta", 0.4898, 0.8313, 0.9355], ["Ta", 0.9944, 0.6334, 0.83], ["O", 0.5328, 0.4911, 0.9619], ["O", 0.1971, 0.8538, 0.6418], ["O", 0.977, 0.0131, 0.9571], ["O", 0.8472, 0.2198, 0.7348], ["O", 0.1421, 0.5422, 0.7038], ["O", 0.1895, 0.2825, 0.6492], ["Al", 0.2022, 0.1801, 0.7321], ["O", 0.2245, 0.3748, 0.8687], ["O", 0.2803, 0.7597, 0.7477], ["O", 0.4173, 0.4806, 0.8153], ["O", 0.6887, 0.1851, 0.6847], ["O", 0.1067, 0.9919, 0.9058], ["Ta", 0.9755, 0.5138, 0.9216], ["O", 0.3546, 0.4991, 0.6874], ["O", 0.6699, 0.6802, 0.7911], ["O", 0.6034, 0.9395, 0.7272], ["O", 0.0493, 0.1771, 0.9038], ["O", 0.2517, 0.573, 0.6396], ["Al", 0.7189, 0.4923, 0.8791], ["O", 0.4867, 0.0199, 0.6437], ["O", 0.1306, 0.3157, 0.9608], ["O", 0.8629, 0.8682, 0.8505], ["O", 0.9623, 0.8835, 0.7923], ["O", 0.8708, 0.6077, 0.8597], ["O", 0.8287, 0.7107, 0.9602], ["Ta", 0.3651, 0.3535, 0.6703], ["O", 0.5023, 0.5054, 0.6434], ["O", 0.0114, 0.7004, 0.917], ["O", 0.6234, 0.8493, 0.8634], ["O", 0.2504, 0.1042, 0.7583], ["O", 0.1245, 0.5212, 0.9024], ["O", 0.3385, 0.2855, 0.9142], ["O", 0.8093, 0.0071, 0.694], ["Ta", 0.6713, 0.8149, 0.7205], ["Al", 0.7212, 0.0946, 0.7119], ["O", 0.1206, 0.1224, 0.8441], ["O", 0.3589, 0.629, 0.8621], ["Al", 0.646, 0.6757, 0.6549], ["O", 0.3591, 0.827, 0.8314], ["O", 0.9818, 0.9902, 0.6442], ["O", 0.9985, 0.2954, 0.6879], ["O", 0.8048, 0.4337, 0.9038], ["O", 0.0289, 0.4971, 0.7525], ["O", 0.813, 0.139, 0.9645], ["Ta", 0.8706, 0.3351, 0.6665], ["O", 0.9861, 0.7222, 0.7458], ["Ta", 0.6859, 0.1705, 0.9343], ["O", 0.4202, 0.984, 0.7801], ["Ta", 0.4242, 0.4968, 0.8539], ["Ta", 0.021, 0.9399, 0.8299], ["O", 0.6206, 0.5955, 0.8652], ["Ta", 0.0308, 0.3599, 0.7298], ["O", 0.7786, 0.6297, 0.6449], ["O", 0.4014, 0.2178, 0.6459], ["O", 0.624, 0.4952, 0.9138], ["O", 0.386, 0.8311, 0.9027], ["O", 0.5273, 0.6936, 0.9161], ["O", 0.43, 0.4093, 0.7594], ["Ta", 0.321, 0.7998, 0.79], ["Ta", 0.5453, 0.3865, 0.732], ["O", 0.9889, 0.5053, 0.9614], ["Ta", 0.4902, 0.3106, 0.936], ["Al", 0.535, 0.1747, 0.6644], ["Ta", 0.9849, 0.1842, 0.9398], ["O", 0.3531, 0.2824, 0.7096], ["O", 0.5454, 0.1971, 0.9146], ["Ta", 0.0085, 0.857, 0.9325], ["O", 0.6879, 0.3326, 0.645], ["O", 0.0951, 0.8307, 0.8416], ["Al", 0.2786, 0.5961, 0.6764], ["O", 0.8747, 0.1796, 0.6432], ["O", 0.5312, 0.0047, 0.9603], ["O", 0.3828, 0.7764, 0.6813], ["O", 0.3084, 0.0789, 0.8724], ["O", 0.0913, 0.1047, 0.7011], ["O", 0.4103, 0.0706, 0.6913], ["O", 0.5402, 0.0558, 0.8589], ["Ta", 0.8447, 0.7084, 0.7702], ["O", 0.6544, 0.0044, 0.9167], ["O", 0.7065, 0.545, 0.7454], ["Ta", 0.3148, 0.8962, 0.6736], ["Ta", 0.6558, 0.6589, 0.937], ["O", 0.9697, 0.4709, 0.6401], ["Ta", 0.4655, 0.8632, 0.8646], ["Ta", 0.4904, 0.5857, 0.778], ["O", 0.8023, 0.7841, 0.909], ["Ta", 0.2121, 0.1811, 0.8821], ["O", 0.37, 0.1924, 0.9638], ["O", 0.8112, 0.8389, 0.7451], ["O", 0.5449, 0.2412, 0.7499], ["O", 0.58, 0.4043, 0.6884], ["O", 0.3945, 0.677, 0.7897], ["O", 0.66, 0.3047, 0.9613], ["Al", 0.1762, 0.5053, 0.8683], ["O", 0.6331, 0.7991, 0.9618], ["O", 0.1329, 0.8775, 0.9617], ["O", 0.6401, 0.3466, 0.8566], ["O", 0.0684, 0.5228, 0.843], ["Al", 0.4023, 0.13, 0.7741], ["O", 0.4324, 0.1834, 0.8111], ["O", 0.6705, 0.6974, 0.6914], ["Ta", 0.4751, 0.1851, 0.8494], ["O", 0.3477, 0.7177, 0.961], ["O", 0.8837, 0.2772, 0.9225], ["O", 0.8577, 0.4706, 0.6902]]}, "definitions": "The barrier for holes is the channel's valence edge less the insulator's, and that for electrons is the insulator's conduction edge less the channel's. By our own rule, the glass's valence edge passes over one filled level for every 20 anions, which in oxides usually puts it 0.2 to 0.7 eV under the highest, and with nitrogen can put it further. Its conduction edge passes over up to as many empty levels that are spread over fewer than ten atoms.", "run_times": ["r²SCAN and HSE06 on the channel's crystal (4 atoms): 11 s on 16 vCPUs (Intel Xeon).", "melt, quench and vibrations of the glass with PET-MAD, 6 runs (96 atoms): 1,826 to 2,094 s each on 4 vCPUs (AMD EPYC).", "r²SCAN relaxation of the glass in the DFT code, 6 runs (96 atoms): 164 to 780 s each on 16 vCPUs (AMD EPYC).", "levels of the glass in the DFT code, once with HSE06 and twice with dielectric-dependent PBE0, 6 runs (96 atoms): 174 to 640 s each on 16 vCPUs (AMD EPYC, Intel Xeon).", "melt and quench of the insulator on the channel with PET-MAD, 10 runs (286 atoms): 1,157 to 2,018 s each on 16 vCPUs (AMD EPYC).", "r²SCAN relaxation of the stack in the DFT code, 10 runs (376 atoms): 320 to 786 s each on 16 vCPUs (AMD EPYC, Intel Xeon)."]}